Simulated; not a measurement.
{"formula": "Y3Co3Zn", "space_group": "Cmcm", "property": "electric field gradients and quadrupole couplings", "method": {"name": "r²SCAN", "program": "dft", "known_error": "In our tests on 74 crystals, none a known magnet or with a U, 83 quadrupole couplings lay typically 10% from the measured ones, but small ones can be far off, and in four salts with nearly degenerate d orbitals Fe's Mössbauer splittings were mostly 1.6 to 3 times too large."}, "notes": ["The gradients are for atoms at rest. Vzz is the tensor's principal value of largest size. A coupling is the size of eQVzz/h, for the isotope's tabulated quadrupole moment Q (Stone, IAEA, INDC(NDS)-0833, 2021). A site's number counts its element's sites in the structure's order.", "The gradients are those of the magnetic state, whose order, uneven filling of the orbitals or slight distortion can give a site a gradient or an asymmetry that the structure's symmetry forbids. Where it makes a site's atoms differ, the largest is given. An NQR line leaves out the hyperfine field of that order, which would split it.", "The remaining notes are on the crystal's structure and ground state.", "r²SCAN puts the magnetic metals Cr, Fe and Co too low in energy beside many of their compounds, so one that has been made can seem unstable, most of all where that element is among its competing phases.", "r²SCAN can give a metal moments that are too large, or that the real one lacks, and can choose the wrong order."], "caution": "Some of these results are doubtful; see the notes after them.", "values": {"sites": {"Y1": {"Vzz_1e21_V_per_m2": -3.76, "asymmetry": 0.26}, "Y2": {"Vzz_1e21_V_per_m2": 7.0, "asymmetry": 0.32}, "Co1": {"Vzz_1e21_V_per_m2": -2.01, "asymmetry": 0.15, "Vzz_axis": "along b", "isotope": "59Co", "quadrupole_coupling_size_MHz": 20.4, "highest_NQR_line_MHz": 4.37}, "Co2": {"Vzz_1e21_V_per_m2": -3.31, "asymmetry": 0.42, "Vzz_axis": "along a", "isotope": "59Co", "quadrupole_coupling_size_MHz": 33.6, "highest_NQR_line_MHz": 7.07}, "Zn": {"Vzz_1e21_V_per_m2": 7.51, "asymmetry": 0.9, "isotope": "67Zn", "quadrupole_coupling_size_MHz": 22.1, "highest_NQR_line_MHz": 5.95}}}, "structure": {"cell": {"a": 4.338, "b": 9.97, "c": 12.381}, "sites": [["Y", "4c", 0, -0.0128, 0.25], ["Y", "8f", 0, 0.2773, 0.1058], ["Co", "4c", 0, 0.6772, 0.25], ["Co", "8f", 0, 0.4317, 0.5861], ["Zn", "4a", 0, 0, 0]], "relaxed_in": "r²SCAN", "starting_structure": "a calculated one from the Alexandria database"}, "ground_state": {"method": "r²SCAN", "program": "dft", "energy_above_hull_meV_per_atom": 37, "magnetic_order": "antiferromagnetic"}, "notes_on_the_results": {"notes": ["By Löwdin's projections, Co1's d orbitals hold 7.85 electrons, and dxy + dx²−y² − (dxz + dyz)/2 − dz² is −0.11, with z along the axis of Vzz; Co2's d orbitals hold 7.89 electrons, and dxy + dx²−y² − (dxz + dyz)/2 − dz² is −0.11, with z along the axis of Vzz. These counts move charge from anions to cations, so they compare only between sites with like neighbours, and to about 0.03 electron. A positive imbalance makes Vzz more positive, but uneven p orbitals, which aren't counted, often outweigh it.", "At Y1, Y2 and Zn, a coarser mesh of k-points may change the gradient by up to a quarter, or by 0.04 × 10²¹ V/m² where it is small.", "Where the asymmetry is near 1, Vzz's sign and axis say little."]}, "run_times": {"this_property": ["r²SCAN single point with electric field gradients, 2 runs (28 atoms, spin-polarised): 94 s (120 k-points) and 3.3 min (192 k-points) on 16 vCPUs (AMD EPYC).", "r²SCAN single point (28 atoms, 216 k-points, spin-polarised): 4.1 min on 16 vCPUs (AMD EPYC).", "Together these used 2.4 vCPU-hours."]}}